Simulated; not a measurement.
{"formula": "Ba3CaLa2Te6", "space_group": "C2/m", "property": "electric field gradients and quadrupole couplings", "method": {"name": "r²SCAN+rVV10", "program": "dft", "known_error": "In our tests on 74 crystals, 83 quadrupole couplings of various elements lay typically 10% from the measured ones, and within 25% four times in five, though small ones can be far off."}, "notes": ["The gradients are for atoms at rest. Vzz is the tensor's principal value of largest size. A coupling is the size of eQVzz/h, for the isotope's tabulated quadrupole moment Q (Stone, IAEA, INDC(NDS)-0833, 2021). A site's number counts its element's sites in the structure's order.", "Spin–orbit coupling is left out, which can move the gradients at and beside Te. In our tests it moved some heavy elements' by next to nothing, and Bi's in Bi₂Se₃ by over half."], "values": {"sites": {"Ba1": {"Vzz_1e21_V_per_m2": -2.1, "asymmetry": 0.1, "isotope": "137Ba", "quadrupole_coupling_size_MHz": 12.0, "highest_NQR_line_MHz": 6.0}, "Ba2": {"Vzz_1e21_V_per_m2": -2.07, "asymmetry": 0.05, "isotope": "137Ba", "quadrupole_coupling_size_MHz": 11.8, "highest_NQR_line_MHz": 5.91}, "Ca": {"Vzz_1e21_V_per_m2": 0.11, "asymmetry": 0.11, "isotope": "43Ca", "quadrupole_coupling_size_MHz": 0.111, "highest_NQR_line_MHz": 0.024}, "La": {"Vzz_1e21_V_per_m2": 1.21, "asymmetry": 0.03, "Vzz_axis": "at 57° to its shortest bond (to Te)", "isotope": "139La", "quadrupole_coupling_size_MHz": 6.03, "highest_NQR_line_MHz": 1.29}, "Te1": {"Vzz_1e21_V_per_m2": 1.1, "asymmetry": 0.32}, "Te2": {"Vzz_1e21_V_per_m2": 0.96, "asymmetry": 0.38}}}, "structure": {"cell": {"a": 8.144, "b": 14.101, "c": 8.289, "beta": 109.11}, "sites": [["Ba", "2a", 0, 0, 0], ["Ba", "4g", 0, 0.3321, 0], ["Ca", "2d", 0, 0.5, 0.5], ["La", "4h", 0, 0.1663, 0.5], ["Te", "4i", 0.2469, 0, 0.7278], ["Te", "8j", 0.2401, 0.3354, 0.7269]], "relaxed_in": "r²SCAN+rVV10", "starting_structure": "a calculated one from the Alexandria database"}, "ground_state": {"method": "r²SCAN+rVV10", "program": "dft", "energy_above_hull_meV_per_atom": 33, "magnetic_order": "none"}, "notes_on_the_results": {"notes": ["At Ba1, Ba2, Ca, Te1 and Te2, a coarser mesh of k-points may change the gradient by up to a quarter, or by 0.04 × 10²¹ V/m² where it is small."]}, "run_times": {"this_property": ["r²SCAN+rVV10 single point with electric field gradients, 2 runs (12 atoms): 28 s (6×6×6 k-mesh) and 53 s (8×8×8 k-mesh) on 16 vCPUs (AMD EPYC)."]}}